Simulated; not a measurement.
{"formula": "CuSbTe3", "space_group": "P2_1/m", "property": "optical response and colour of a metal", "method": {"name": "r²SCAN+rVV10", "program": "dft", "known_error": "In our tests on 21 metals, its reflectance near 633 nm missed the measured one by 4 percentage points in the median, but by 19 to 28 in copper, TiN and AuAl₂, and in an earlier test by 38 in VN."}, "notes": ["The spectrum is that of independent particles, without local fields or spin–orbit coupling. The free electrons' damping isn't calculated, but taken as 0.1 eV. The transitions between bands are smeared by 0.1 eV, and their lifetimes, which would smooth peaks and dips, are left out.", "A reflectance is a flat surface's at normal incidence, and the colour is that of its mirror reflection in daylight. They and ε are means over polarisations. The film is free-standing and has that mean ε, and the sunlight is AM1.5G. The sphere is far smaller than the wavelength, and a value for a range is a mean over photon energy. The dip is the lowest clear local minimum from 390 to 750 nm, and its place is only rough.", "r²SCAN+rVV10 puts the filled d bands of Cu too high, so any transitions from them begin too low, in a true metal by some tenths of an eV. Local fields would change ε most for light polarised perpendicular to its layers.", "The lowest plasmon is taken as the first energy at which ε₁ rises through zero with an ε₂ under 2, or under 5 if that zero is sharp. The strongest peak of energy loss can lie far higher. Over 8 eV ε₁ often grazes zero, so the plasmon can be many eV wide, and another zero could have counted. Its energy hasn't been tested against measurement."], "caution": "The crystal's structure or ground state is in some doubt; see the notes after the results.", "structure": {"cell": {"a": 7.529, "b": 3.99, "c": 9.499, "beta": 93.05}, "sites": [["Cu", "2e", 0.141, 0.25, 0.0909], ["Sb", "2e", 0.5766, 0.25, 0.319], ["Te", "2e", 0.0362, 0.25, 0.8129], ["Te", "2e", 0.2622, 0.25, 0.4855], ["Te", "2e", 0.6354, 0.25, 0.9032]], "relaxed_in": "r²SCAN+rVV10", "starting_structure": "a calculated one from the Alexandria database"}, "values": {"unscreened_plasma_energy_of_free_electrons_eV": 3.02, "least_unscreened_plasma_energy_over_polarisations_eV": 1.6, "polarisation_of_plasmon_and_onset": "in the direction in which the crystal conducts best", "lowest_plasmon_eV": 16.6, "interband_onset_eV": null, "reflectance_percent": {"450 nm": 52, "550 nm": 54, "633 nm": 52, "650 nm": 52}, "permittivity_at_633_nm": {"ε1": 6.1, "ε2": 22}, "dip_in_reflectance": {"wavelength_nm": 730, "reflectance_percent": 51}, "interband_ε2": {"0.5 eV": 39, "0.75 eV": 28, "1 eV": 26, "1.25 eV": 20, "1.5 eV": 19, "2 eV": 21, "3 eV": 15, "5 eV": 6.5}, "colour_CIELAB": {"L*": 78, "a*": -3, "b*": 1, "C*": 3}, "sunlight_absorbed_by_an_opaque_piece_percent": 46, "daylight_through_a_10_nm_film_percent": 20, "width_of_hyperbolic_range_eV": 0.0, "absorption_of_a_small_sphere_in_water_um2_per_um3": {"400 to 700 nm": 14, "700 to 1350 nm": 4.8}, "mean_interband_ε2_from_800_to_2500_nm": 25}, "ground_state": {"method": "r²SCAN+rVV10", "program": "dft", "energy_above_hull_meV_per_atom": 89, "magnetic_order": "none"}, "notes_on_the_results": {"notes": ["The free electrons' plasma energy is 3.02 eV (3.6 along b, 3.5 at 34° from a and 1.6 at 37° from c). The plasmon is given for light polarised in the direction in which the crystal conducts best. That polarisation's ε₁ first rises through zero at 1.15 eV, but with an ε₂ of 23 that is too damped to count as a plasmon. The lowest zero that is sharp, or has little loss, is the plasmon at 16.60 eV.", "For light polarised in the direction in which the crystal conducts best, the ε₂ of the transitions between bands is already over 1 at 0.3 eV, the lowest energy that is looked at, so no onset is given. A clear window, in which it stays under 1 just above the plasmon, is looked for only where the plasmon lies under 5 eV.", "At 633 nm, depending on the polarisation, the reflectance runs from 50 to 55%, a contrast of 5 points.", "The absorption of a small sphere of it in water has no strong, clear peak between 0.5 and 5 eV, but rises to 83 μm² per μm³ by 5 eV. The sphere's plasmon needs ε₁ near −3.5 and a small ε₂.", "From 0.37 eV to 1.69 eV, ε₁ is negative for one polarisation and positive for another, and that is the widest of several such stretches. But to count as hyperbolic it has to be larger in size than ε₂ in both, and no such range is 0.05 eV wide. Within that stretch it comes nearest at 0.47 eV, where ε is −25 + 58i along b and 8.4 + 18i at 44° from a.", "The remaining notes are on the crystal's structure and ground state.", "Started from a learned potential's guess instead, DFT relaxes the crystal into another form, with space group P2_1/m and 28.09 Å³ per atom, which is 21 meV per atom lower, and which the energy above the hull doesn't count."]}, "run_times": {"this_property": ["r²SCAN+rVV10 single point with independent-particle optics (10 atoms, 216 k-points, 108-point k-mesh for the optics, 161 bands, k·p interpolation between the k-points): 29 s on 16 vCPUs (AMD EPYC)."]}}